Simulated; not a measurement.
{"formula": "Sr6NbO8", "space_group": "Fm-3m", "property": "magnetic ordering temperature, exchange couplings and magnons", "method": {"name": "r²SCAN fit to collinear orders' energies, with a classical Monte Carlo", "program": "The DFT code and UppASD 6.0.2", "known_error": "On insulators in our tests, it came within a quarter of the measured ordering temperature for 8 of 17, and was mostly too high."}, "notes": ["These values belong to the calculated collinear order, which may well not be the real one, and another order would have others.", "The couplings are from the energies of collinear orders, with the relaxed crystal held. 4 runs were made, in cells of up to 30 atoms. The k-meshes have 32 to 36 points. The order's distortion, which is averaged out of the structure, is left out of these runs too. It lowers the calculated order, so the model can understate that order's stability and its ordering temperature.", "The Curie–Weiss temperature is much rougher than an ordering temperature, and can have the wrong sign where couplings compete.", "With the same couplings, quantum spins S would have mean-field and Curie–Weiss temperatures (S + 1)/S times as large as these classical ones.", "The remaining notes are on the crystal's structure and ground state.", "r²SCAN can choose the wrong magnetic order, or give one to a crystal that really has none."], "caution": "Some of these results are doubtful; see the notes after them.", "values": {"neel_temperature_K": null}, "structure": {"cell": {"a": 10.1}, "sites": [["Sr", "24d", 0, 0.25, 0.25], ["Nb", "4a", 0, 0, 0], ["O", "8c", 0.25, 0.25, 0.25], ["O", "24e", 0.2092, 0, 0]], "relaxed_in": "r²SCAN", "starting_structure": "a calculated one from the Alexandria database"}, "ground_state": {"method": "r²SCAN", "program": "dft", "energy_above_hull_meV_per_atom": 65, "magnetic_order": "antiferromagnetic"}, "notes_on_the_results": {"notes": ["The fit is too poor for any of the figures below to be given as a value. Such a misfit comes from couplings of more than two spins, from orbitals that are filled differently in different orders, or from longer couplings than could be fitted.", "They are fitted to E = −Σ J e·e over pairs of unit vectors, so a positive J favours parallel spins. There is 1 coupling, out to 7.1 Å, which takes in those of longer bonds. The fit misses the energies by 8.5 meV per spin, where those energies span 12 meV per spin. The spins are Nb 1.0 μB, by the orders' net moments.", "The chief couplings in meV, each with the first atom's number of such neighbours and how their spins lie: Nb–Nb −0.65 (12 at 7.14 Å, 67% opposed).", "All of one atom's couplings add up to: Nb +2.62 meV. In such a sum each counts as positive where it favours this order. In the model, parallel spins lie 5.2 meV per spin above this order, with the structure held.", "In the model this order is stable against every small turn, so no spiral, canting or other order lies lower.", "In a classical Monte Carlo (UppASD) it orders at 3.4 K, against 10 K in mean field. In two directions or three the order has next to no stiffness against a slow twist, since its couplings are weak there, or cancel. The Monte Carlo's figure then rests on what little holds the order together, and on the shape of the sample that was simulated, so it isn't given as a value. Whether and where the real crystal orders would also depend on quantum fluctuations and on the anisotropy, which is left out. The Curie–Weiss temperature is −30 K.", "Magnons, by UppASD's linear spin-wave theory without anisotropy: their band is 10 meV wide, and long waves travel at 8.0 km/s in the fastest direction. The long waves' speed in the slowest direction couldn't be settled.", "The remaining notes are on the crystal's structure and ground state.", "A distortion to a lower symmetry strains the crystal by up to 0.6% and shifts atoms by up to 0.07 Å, which is averaged out in the structure that is given.", "Without a U, the gap in r²SCAN of a compound with moments on an open d shell can be several times too narrow."]}, "run_times": {"this_property": ["r²SCAN single point, 4 runs (30 atoms, spin-polarised): from 29 s to 38 s (both of those: 36 k-points) on 4 vCPUs (AMD EPYC), summing to 2.1 min.", "UppASD, classical Heisenberg Monte Carlo temperature scan with the model's ground state and spin waves (2 spins and 12 couplings per cell, supercells of some thousands of spins): 18 s on 16 vCPUs (Intel Xeon).", "Together these used 13 vCPU-minutes."]}}